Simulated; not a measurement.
{"formula": "PbBAsO5", "space_group": "P3_1", "property": "Seebeck coefficient against doping and temperature", "of": {"carriers": "holes"}, "method": {"name": "Boltzmann equation at a constant relaxation time, on HSE06's bands with spin–orbit coupling, as our own script fitted them to its levels and r²SCAN's", "program": "The DFT code and BoltzTraP2 26.3.1", "known_error": "In our only tests with gaps over 1 eV in r²SCAN, on three oxides and TiCoSb, whose gaps reach 2.2 eV, it fell short of all 14 measured coefficients, typically by a third."}, "notes": ["BoltzTraP2 interpolated the bands from 218 k-points that symmetry leaves distinct, and misses further points near the edges by about 1 meV.", "Each mass is that of one parabolic band with as many holes and the same conductivity or Seebeck coefficient.", "The values without an axis are for grains of all orientations side by side.", "While one sign of carrier conducts, the coefficient depends on how the relaxation time changes with energy, and not on its length. The second set of values has scattering in proportion to the density of states, which in doped crystals missed measurements by more, nearly always falling short, and sometimes had the wrong sign.", "Doping only moves the Fermi level in the static crystal's bands, which is crude at 10²¹ per cm³. Phonon drag and polarons are left out, and whether the crystal can be so doped or so heated isn't calculated.", "The remaining notes are on the crystal's structure and ground state.", "The gap in r²SCAN is typically 20 to 30% too narrow, by our tests.", "With spin–orbit coupling a gap in r²SCAN is usually too narrow, so it needn't be nearer the real one than the gap without."], "caution": "Some of these results are doubtful; see the notes after them.", "structure": {"cell": {"a": 7.157, "c": 6.932}, "sites": [["Pb", "3a", 0.0029, 0.3994, 0], ["B", "3a", 0.1064, 0.0932, 0.3545], ["As", "3a", 0.0042, 0.4066, 0.4994], ["O", "3a", 0.0533, 0.0079, 0.548], ["O", "3a", 0.1321, 0.3174, 0.3435], ["O", "3a", 0.1634, 0.5879, 0.6609], ["O", "3a", 0.337, 0.1538, 0.3082], ["O", "3a", 0.5326, 0.3954, 0.6831]], "relaxed_in": "r²SCAN", "starting_structure": "a calculated one from the Materials Project"}, "values": {"net_doping_per_cm3": [1e+18, 1e+19, 1e+20, 1e+21], "seebeck_coefficient_microvolt_per_K": {"300 K": [690, 492, 293, 96], "600 K": [745, 547, 348, 152], "900 K": [782, 584, 386, 190]}, "seebeck_coefficient_with_scattering_by_density_of_states_microvolt_per_K": {"300 K": [680, 482, 285, 91], "600 K": [729, 531, 332, 130], "900 K": [760, 561, 363, 163]}, "seebeck_coefficient_by_axis_microvolt_per_K": {"a": {"300 K": [696, 497, 298, 99], "600 K": [755, 556, 358, 164], "900 K": [798, 600, 402, 208]}, "c": {"300 K": [686, 487, 289, 94], "600 K": [736, 537, 338, 139], "900 K": [764, 566, 367, 167]}}, "conductivity_over_relaxation_time_1e18_per_ohm_m_s": {"300 K": [0.0091, 0.091, 0.9, 8.3], "600 K": [0.0077, 0.077, 0.77, 7.0], "900 K": [0.0065, 0.065, 0.64, 5.9]}, "conductivity_over_relaxation_time_by_axis_1e18_per_ohm_m_s": {"a": {"300 K": [0.0065, 0.065, 0.64, 6.1], "600 K": [0.0058, 0.058, 0.57, 5.4], "900 K": [0.0051, 0.051, 0.51, 4.8]}, "c": {"300 K": [0.014, 0.14, 1.4, 13], "600 K": [0.012, 0.12, 1.2, 10], "900 K": [0.0091, 0.091, 0.9, 8.0]}}, "fermi_level_below_the_valence_band_top_eV": {"300 K": [-0.15, -0.09, -0.03, 0.06], "600 K": [-0.35, -0.23, -0.11, 0.04], "900 K": [-0.56, -0.39, -0.2, -0.01]}, "conductivity_mass_in_electron_masses": {"300 K": [3.1, 3.1, 3.1, 3.4], "600 K": [3.6, 3.6, 3.7, 4.0], "900 K": [4.4, 4.4, 4.4, 4.8]}, "seebeck_mass_in_electron_masses": {"300 K": [4.6, 4.6, 4.5, 3.4], "600 K": [3.5, 3.5, 3.5, 3.1], "900 K": [3.1, 3.1, 3.1, 2.9]}, "highest_power_factor_over_relaxation_time_1e10_W_per_m_K2_s": {"300 K": 11, "600 K": 17, "900 K": 21}, "doping_at_that_power_factor_per_cm3": {"300 K": 4e+20, "600 K": 7e+20, "900 K": 1e+21}, "seebeck_coefficient_at_that_power_factor_microvolt_per_K": {"300 K": 177, "600 K": 180, "900 K": 190}, "gap_of_these_bands_eV": 4.92}, "ground_state": {"method": "r²SCAN", "program": "dft", "energy_above_hull_meV_per_atom": 3, "magnetic_order": "none"}, "notes_on_the_results": {"notes": ["The bands are r²SCAN's, corrected by a fit to HSE06's own levels at 48 k-points. Near the edges the fit misses a point that is left out of it by about 11 meV, on average.", "The bands have a gap of 4.92 eV, against a gap of 3.98 eV in r²SCAN with spin–orbit coupling.", "Within 0.3 eV of their top, the valence bands have maxima at M (one valley) and at a point near k = (0.23, 0.08, 0.05) (one valley, 0.21 eV lower). Here k is in the reciprocal axes of the conventional cell. Valleys with a barrier of under 15 meV between them count as one.", "The highest power factor is sought among the dopings of 10¹⁷ to 10²¹ per cm³ that give the coefficient the carriers' own sign, and leave the Fermi level within 0.5 eV of the gap. At 900 K it is still rising at one of those limits."]}, "run_times": {"this_property": ["r²SCAN+SOC single point with band energies, 6 runs (24 atoms, 4×4×4 k-mesh): from 14 s (bands at 6 k-points) to 1.9 min (bands at 82 k-points) on 16 vCPUs, summing to 5.2 min.", "Gaussian-process model of a hybrid's correction to the bands, 4 runs: 2 to 3 s each on 4 vCPUs (AMD EPYC), summing to 10 s.", "HSE06+SOC single point with band energies, 6 runs (24 atoms, 18 k-points, light settings): from 2.6 min (bands at 6 k-points) to 7.7 min (bands at 9 k-points) on 32 vCPUs (Intel Xeon), summing to 34 min.", "BoltzTraP2, band interpolation and Boltzmann transport (24 atoms, 20 bands, 218 irreducible k-points): 8 s on 4 vCPUs (AMD EPYC).", "BoltzTraP2, band interpolation and search for valleys (24 atoms, 20 bands, 218 irreducible k-points): 3 s on 4 vCPUs (AMD EPYC).", "Together these used 20 vCPU-hours."]}}